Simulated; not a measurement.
{"formula": "Na2CaThSe4", "space_group": "P2/m", "property": "Bader charges", "method": {"name": "r²SCAN+rVV10, with Bader's analysis of the density", "program": "our DFT code", "known_error": "In our tests on over 100 crystals, our DFT code's and VASP's mean charges of an element differed by 0.01 e in the median, and by about 0.3 e at most, in perchlorates, where our DFT code's match a calculation with all the electrons."}, "notes": ["Sites are numbered by element in the order of the structure's list, and are given only where an element's atoms differ by 0.05 e or more.", "A Bader charge is not an oxidation state: in a salt it's usually smaller, and in an alloy it also counts how the atoms share the space.", "Our own script averages the atoms' charges, and gives any maximum of the density on a bond between two like atoms of a non-metal or metalloid to those atoms.", "The values leave out spin–orbit coupling.", "The remaining notes are on the crystal's structure and ground state.", "The gap in r²SCAN+rVV10 is typically 20 to 30% too narrow, by our tests."], "values": {"mean_charges_e": {"Na": 0.86, "Ca": 1.5, "Th": 2.24, "Se": -1.36}, "charges_of_unlike_sites_e": {"Se1": -1.39, "Se2": -1.34}, "mean_basin_volumes_Å3": {"Na": 9.7, "Ca": 13.8, "Th": 21.9, "Se": 39.4}}, "structure": {"cell": {"a": 7.284, "b": 4.262, "c": 7.259, "beta": 109.34}, "sites": [["Na", "1a", 0, 0, 0], ["Na", "1e", 0.5, 0.5, 0], ["Ca", "1f", 0, 0.5, 0.5], ["Th", "1g", 0.5, 0, 0.5], ["Se", "2m", 0.2513, 0, 0.7356], ["Se", "2n", 0.2588, 0.5, 0.261]], "relaxed_in": "r²SCAN+rVV10", "starting_structure": "a calculated one from the Alexandria database"}, "ground_state": {"method": "r²SCAN+rVV10", "program": "our DFT code", "energy_above_hull_meV_per_atom": 12, "magnetic_order": "none"}, "run_times": {"this_property": ["Our DFT code, r²SCAN+rVV10 single point with Bader charges (8 atoms, 200 k-points): 18 s on 4 vCPUs (AMD EPYC)."]}}